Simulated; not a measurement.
{"formula": "BaTbAgTe3", "space_group": "Cmcm", "property": "infrared spectrum", "method": {"name": "r²SCAN+rVV10, from the harmonic vibrations at Γ and the Born charges, with the response to a field in r²SCAN", "program": "our DFT code", "known_error": "In our tests of r²SCAN on 200 measured infrared and Raman lines of 41 crystals, half of the frequencies were within 1.6% and nine in ten within 7%, soft ones worst, but no intensity was compared with a measurement; none of those tests used our PAW files with 4f in the core."}, "notes": ["By symmetry, the optical modes are 5Ag + 4B1g + B2g + 5B3g, seen in Raman spectra alone; 6B1u + 6B2u + 4B3u, seen in infrared spectra alone; and 2Au, seen in neither.", "Only a few kinds of bond are examined in naming a mode's motion, so it may also stretch others.", "The lines are at their harmonic, transverse frequencies. Stability away from Γ wasn't calculated. Intensities are areas, averaged over directions and for a mole of the formula as it's written. A relative one has the largest as 100, and is null where symmetry forbids the line. Brackets give the direction of the field that is absorbed. Only the main shares of the kinetic energy are given.", "The values leave out spin–orbit coupling.", "The remaining notes are on the crystal's structure and ground state.", "Tb is calculated as trivalent, with its 4f electrons held in the core, so their moment and levels are left out. Its PAW file is pslibrary's, regenerated with an added f projector that was set by agreement with VASP.", "r²SCAN+rVV10 puts Cu's and Ag's filled d levels too high, so such a compound's gap is typically 0.6 to 1.1 eV too narrow, and can close.", "With spin–orbit coupling a gap in r²SCAN+rVV10 is usually too narrow, so it needn't be nearer the real one than the gap without.", "The ground state's values with spin–orbit coupling are our DFT code's without it, plus the changes that VASP finds in r²SCAN, since our DFT code can't add it with our PAW files that hold 4f electrons in the core."], "caution": "The crystal's structure or ground state is in some doubt; see the notes after the results.", "structure": {"cell": {"a": 4.503, "b": 14.973, "c": 11.418}, "sites": [["Ag", "4c", 0, 0.4686, 0.25], ["Ba", "4c", 0, 0.755, 0.25], ["Tb", "4a", 0, 0, 0], ["Te", "4c", 0, 0.0799, 0.25], ["Te", "8f", 0, 0.3606, 0.0515]], "relaxed_in": "r²SCAN+rVV10", "starting_structure": "a calculated one from the Open Quantum Materials Database"}, "values": {"infrared_active_lines": 16, "strongest_line_cm-1": 101, "its_intensity_km_per_mol": 312, "total_intensity_km_per_mol": 939, "highest_polar_longitudinal_frequency_cm-1": 157, "lines": [{"frequency_cm-1": 34, "symmetry": "B1u (∥ c)", "relative_intensity": 0, "raman_active": false, "kinetic_energy": "Te 43%, Tb 31%, Ba 24%"}, {"frequency_cm-1": 40, "symmetry": "B1g", "relative_intensity": null, "raman_active": true, "kinetic_energy": "Ag 52%, Te 32%, Ba 15%"}, {"frequency_cm-1": 42, "symmetry": "Au", "relative_intensity": null, "raman_active": false, "kinetic_energy": "Tb 53%, Te 47%"}, {"frequency_cm-1": 45, "symmetry": "B3u (∥ a)", "relative_intensity": 0, "raman_active": false, "kinetic_energy": "Ag 45%, Te 33%, Tb 21%"}, {"frequency_cm-1": 49, "symmetry": "Ag", "relative_intensity": null, "raman_active": true, "kinetic_energy": "Te 39%, Ag 39%, Ba 22%"}, {"frequency_cm-1": 53, "symmetry": "B1u (∥ c)", "relative_intensity": 1, "raman_active": false, "kinetic_energy": "Te 39%, Ag 31%, Tb 28%"}, {"frequency_cm-1": 54, "symmetry": "B3g", "relative_intensity": null, "raman_active": true, "kinetic_energy": "Ag 48%, Te 44%"}, {"frequency_cm-1": 65, "symmetry": "B3g", "relative_intensity": null, "raman_active": true, "kinetic_energy": "Ba 73%"}, {"frequency_cm-1": 66, "symmetry": "B2u (∥ b)", "relative_intensity": 0, "raman_active": false, "kinetic_energy": "Te 44%, Ag 36%, Tb 19%"}, {"frequency_cm-1": 69, "symmetry": "B1g", "relative_intensity": null, "raman_active": true, "kinetic_energy": "Ba 57%, Te 28%, Ag 16%"}, {"frequency_cm-1": 75, "symmetry": "Ag", "relative_intensity": null, "raman_active": true, "kinetic_energy": "Ba 64%, Te 21%"}, {"frequency_cm-1": 77, "symmetry": "B3u (∥ a)", "relative_intensity": 0, "raman_active": false, "kinetic_energy": "Ba 61%, Tb 26%"}, {"frequency_cm-1": 79, "symmetry": "B1u (∥ c)", "relative_intensity": 18, "raman_active": false, "kinetic_energy": "Ba 56%, Te 21%"}, {"frequency_cm-1": 85, "symmetry": "B2u (∥ b)", "relative_intensity": 36, "raman_active": false, "kinetic_energy": "Ba 69%, Te 26%"}, {"frequency_cm-1": 92, "symmetry": "B2g", "relative_intensity": null, "raman_active": true, "kinetic_energy": "Te 100%"}, {"frequency_cm-1": 96, "symmetry": "Au", "relative_intensity": null, "raman_active": false, "kinetic_energy": "Te 53%, Tb 47%"}, {"frequency_cm-1": 100, "symmetry": "B1g", "relative_intensity": null, "raman_active": true, "kinetic_energy": "Te 72%, Ba 25%"}, {"frequency_cm-1": 101, "symmetry": "B2u (∥ b)", "relative_intensity": 1, "raman_active": false, "kinetic_energy": "Tb 69%, Ag 19%"}, {"frequency_cm-1": 101, "symmetry": "B3u (∥ a)", "relative_intensity": 100, "raman_active": false, "kinetic_energy": "Te 49%, Tb 32%, Ba 18%"}, {"frequency_cm-1": 105, "symmetry": "B3g", "relative_intensity": null, "raman_active": true, "kinetic_energy": "Te 86%"}, {"frequency_cm-1": 111, "symmetry": "B1u (∥ c)", "relative_intensity": 75, "raman_active": false, "kinetic_energy": "Tb 48%, Te 40%"}, {"frequency_cm-1": 114, "symmetry": "Ag", "relative_intensity": null, "raman_active": true, "kinetic_energy": "Te 91%"}, {"frequency_cm-1": 122, "symmetry": "B2u (∥ b)", "relative_intensity": 14, "raman_active": false, "kinetic_energy": "Te 89%"}, {"frequency_cm-1": 127, "symmetry": "Ag", "relative_intensity": null, "raman_active": true, "kinetic_energy": "Te 71%, Ag 26%", "motion": "stretches Ag–Te"}, {"frequency_cm-1": 127, "symmetry": "B1u (∥ c)", "relative_intensity": 14, "raman_active": false, "kinetic_energy": "Te 53%, Tb 47%"}, {"frequency_cm-1": 128, "symmetry": "B3g", "relative_intensity": null, "raman_active": true, "kinetic_energy": "Te 92%"}, {"frequency_cm-1": 132, "symmetry": "B1g", "relative_intensity": null, "raman_active": true, "kinetic_energy": "Te 68%, Ag 29%", "motion": "stretches Ag–Te"}, {"frequency_cm-1": 132, "symmetry": "B2u (∥ b)", "relative_intensity": 12, "raman_active": false, "kinetic_energy": "Tb 58%, Te 39%"}, {"frequency_cm-1": 133, "symmetry": "Ag", "relative_intensity": null, "raman_active": true, "kinetic_energy": "Te 78%, Ag 21%", "motion": "stretches Ag–Te"}, {"frequency_cm-1": 133, "symmetry": "B3u (∥ a)", "relative_intensity": 12, "raman_active": false, "kinetic_energy": "Te 68%, Ag 30%", "motion": "stretches Ag–Te"}, {"frequency_cm-1": 138, "symmetry": "B3g", "relative_intensity": null, "raman_active": true, "kinetic_energy": "Te 63%, Ag 36%", "motion": "stretches Ag–Te"}, {"frequency_cm-1": 139, "symmetry": "B1u (∥ c)", "relative_intensity": 0, "raman_active": false, "kinetic_energy": "Te 55%, Ag 32%", "motion": "stretches Ag–Te"}, {"frequency_cm-1": 144, "symmetry": "B2u (∥ b)", "relative_intensity": 15, "raman_active": false, "kinetic_energy": "Te 44%, Ag 29%, Tb 26%", "motion": "stretches Ag–Te"}]}, "ground_state": {"method": "r²SCAN+rVV10", "program": "our DFT code", "energy_above_hull_meV_per_atom": 0, "magnetic_order_without_4f_moments": "none"}, "notes_on_the_results": {"notes": ["The Born charges, as means over directions and each element's atoms, are 0.61 for Ag, 2.98 for Ba, 3.89 for Tb and −2.49 for Te. A line's dipole needn't follow from the mean Born charges, since their principal values run from 2.59 to 4.65 for Tb and from −3.26 to −1.99 for Te.", "The remaining notes are on the crystal's structure and ground state.", "The ground state's band edges weren't searched for again with spin–orbit coupling, so its gap with that may be too wide."]}, "run_times": {"this_property": ["Our DFT code, r²SCAN+rVV10 finite-difference Γ-point phonons with their ground state (12 atoms, 81 k-points): 6.9 min on 16 vCPUs (AMD EPYC).", "Our DFT code, r²SCAN DFPT permittivity and Born charges with their ground state (12 atoms, 81 k-points, 768-point k-mesh for the field's response in a reduced basis): 11 min on 16 vCPUs (AMD EPYC).", "Together these used 4.8 vCPU-hours."]}}